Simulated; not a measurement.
{"formula": "Y2OS2", "space_group": "P2_1/c", "property": "point defect", "of": {"defect": "N on O's site"}, "method": {"name": "r²SCAN supercell at one k-point, searched from several starting structures in PBEsol, corrected for its size, and set against HSE06's band edges", "program": "VASP 6.6.1, with our DFT code for the band edges and the permittivity, and pydefect 0.10.1 for the correction", "known_error": "Twenty-four acceptors' levels were 0.26 eV from measured ones on average, and mostly too deep; formation energies were 0.5 eV off for Schottky and Frenkel pairs, nearly all in halides, and a like calculation of neutral oxygen vacancies was 0.8 eV off."}, "notes": ["Charges from +3 to −1 were calculated, in a supercell of 60 atoms whose images lie 9.7 Å apart. There, at one mean-value k-point, away from Γ, VASP relaxed 18 defect structures with PBEsol, and then, with r²SCAN, the best at each charge that the defect held. A relaxation stops, often at its first step in the second functional, once it is predicted to gain under 4 meV more in the first or 8 meV in the second, and that gain is counted. One that runs out of steps may have up to 50 meV left. The size correction (after Kumagai and Oba) uses a static permittivity of 15.8 to 17.3 by axis.", "The remaining notes are on the crystal's structure and ground state.", "The gap in r²SCAN is typically 20 to 30% too narrow, by our tests."], "caution": "Some of these results are doubtful; see the notes after them.", "values": {"host_band_gap_eV": 3.58, "stable_charges": [3, 2, 1, -1], "transition_levels": [{"charges": "+3/+2", "above_valence_band_eV": 0.21, "below_conduction_band_eV": 3.37}, {"charges": "+2/+1", "above_valence_band_eV": 0.42, "below_conduction_band_eV": 3.16}, {"charges": "+1/-1", "above_valence_band_eV": 0.94, "below_conduction_band_eV": 2.65}], "formation_energy_with_fermi_level_at_valence_band_top_eV": {"+3": 0.03, "+2": 0.24, "+1": 0.66, "-1": 2.53}, "formation_energy_with_fermi_level_in_mid_gap_eV": 0.74, "growth_for_these_energies": {"favours_the_defect": "most", "chemical_potentials_from_elements_at_0_K_eV": {"N": -1.03, "O": -4.76}, "in_equilibrium_with": ["the phases into which the crystal would decompose, in its place", "N₂ gas at 1000 K and 1 bar", "solid Y₂S₃ (structure by analogy)", "solid Y₂O₂S from the Materials Project", "solid Y₄N₂S₃ from the Materials Project"]}, "unpaired_electrons": {"+3": 0, "+2": 1, "+1": 0, "-1": 0}}, "structure": {"cell": {"a": 8.282, "b": 6.89, "c": 6.866, "beta": 99.48}, "sites": [["Y", "4e", 0.0757, 0.1444, 0.3217], ["Y", "4e", 0.3612, 0.5541, 0.2497], ["O", "4e", 0.1166, 0.0872, 0.6494], ["S", "4e", 0.1801, 0.6335, 0.5758], ["S", "4e", 0.4241, 0.2234, 0.4694]], "relaxed_in": "r²SCAN", "starting_structure": "a measured one from the Crystallography Open Database"}, "ground_state": {"method": "r²SCAN", "program": "our DFT code", "energy_above_hull_meV_per_atom": 11, "magnetic_order": "none"}, "notes_on_the_results": {"notes": ["Aligned by the mean electrostatic potential, HSE06's valence-band top lies 0.43 eV below r²SCAN's, and its conduction-band bottom 0.19 eV above r²SCAN's, whose gap is 2.97 eV with the supercell's settings. Unless it is said below, a deep level stays put while those edges move, so its depth changes by that edge's shift.", "The level (+1/−1) takes more than one electron at once (negative U), and there the charge 0 lies 0.25 eV higher with its hole self-trapped (and its self-interaction taken out).", "At a charge of −1, it has 4 Y at 2.19 to 2.24 Å, where O had 4 Y at 2.25 to 2.29 Å. At a charge of +1, it has 1 S at 1.76 Å and 3 Y at 2.25 to 2.39 Å, where O had 4 Y at 2.25 to 2.29 Å (of which 1 Y is now 3.42 Å away), and lies 1.0 Å off the site. At a charge of +2, with one unpaired electron and 71% of the atoms' spin on one N and one S, it has 1 S at 1.66 Å and 2 Y at 2.32 to 2.35 Å, where O had 4 Y at 2.25 to 2.29 Å (of which 2 Y are now 2.53 to 3.43 Å away), and lies 1.0 Å off the site. At a charge of +3, it has 1 S at 1.63 Å and 2 Y at 2.32 to 2.35 Å, where O had 4 Y at 2.25 to 2.29 Å (of which 2 Y are now 2.51 to 3.59 Å away), and lies 1.1 Å off the site, and one S atom has moved 1.4 Å off its site, and two S have formed a bond of 2.18 Å.", "These energies put the crystal 11 meV per atom above its competing phases of other formulas, which is within the functional's error, so it is taken as level with them, which narrows the chemical potentials' range or fixes them.", "The following capture's numbers are only for information, and aren't settled, since one of its two states is never stable. At a charge of 0 the defect can capture an electron from the conduction-band bottom, which frees 2.89 eV. The atoms then move, by 2.5 amu^½ Å in mass-weighted distance, and give 0.69 eV to phonons, so the emission peaks at 2.21 eV. Of that relaxation, 0.20 eV is the correction for the cell's size, mostly for the ions' polarisation beyond it. The motion and its forces are only those within the cell. By the forces that set off that motion, the phonons' mean energy is 36 meV, and so the Huang–Rhys factor is 19. That makes the band 0.37 eV wide at half its height in the cold, and 0.48 eV at 300 K. The two states' parabolas cross 1.8 eV up, which is the classical barrier to capture without light. Any error in HSE06's gap passes into these energies. This capture is at the level (0/−1), 0.69 eV above the valence-band top and 2.89 eV below the conduction-band bottom. That isn't among the levels above, since the state at a charge of 0 misses being stable by 0.25 eV where it comes nearest. In that state the hole traps itself. 41% of its orbital is on one N, with 15% on one S and 14% on one Y nearby. The N's 4 bonds to Y, of 2.19 to 2.24 Å, lengthen by between 0.05 and 0.12 Å.", "That near the valence-band top, and at so high a charge, (+3/+2) may not lie in the gap at all, given the error of the correction for the cell's size.", "With the Fermi level at the valence-band top, the formation energy is 1.85 eV at a charge of 0. By these runs that charge is never stable.", "N₂ and O₂ are taken as no richer than at 1000 K and 1 bar, and all else is at 0 K. With the Fermi level less than 1.05 eV below the conduction-band bottom its energy is below zero, so it would form until it had pushed the Fermi level back.", "The level (+3/+2) lies inside r²SCAN's own valence band, and would leave the gap if it moved with that edge to HSE06's. The level (+2/+1) lies inside r²SCAN's own valence band, and would leave the gap if it moved with that edge to HSE06's. The charge +2 is stable by only 0.11 eV, which is within this method's error, so it may not be stable at all. Only the nearest neighbours are listed, so longer bonds may be left out. HSE06 often makes so wide a gap too narrow, by a few tenths of an eV or, in the widest, by over 2 eV, so levels may lie further from one edge or both than is given, and one just inside the true gap may be missed. The edges' error also passes into the formation energies of charged states, and of those with a shallow or localised carrier."]}, "run_times": {"this_property": ["Our DFT code, r²SCAN single point (20 atoms, 24 k-points): 11 s on 4 vCPUs (AMD EPYC).", "Our DFT code, HSE06 single point with band energies (20 atoms, 24 k-points, bands at 1 k-point): 1.8 min on 16 vCPUs (AMD EPYC).", "Our DFT code, r²SCAN single point with band energies (20 atoms, 54 k-points, bands at 4 k-points): 18 s on 4 vCPUs (AMD EPYC).", "Our DFT code, r²SCAN DFPT Γ-point phonons, permittivity and Born charges with their ground state (20 atoms, 24 k-points, further k-points of its own for the field's response): 55 s on 16 vCPUs (AMD EPYC).", "pydefect, finite-size charge corrections, 28 runs: 2 to 4 s each on 4 vCPUs, summing to 68 s.", "Its runs, timed or not, include those on the perfect crystal, and any on an element, but not those behind its hull of competing phases."]}}